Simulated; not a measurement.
{"subject": "Diffusion of S in place of Ir, with one Ir vacancy, along the Σ3 (112)[1-10] symmetric tilt boundary of IrAl (CsCl type)", "series": ["Vacancies, alone or with a guest, diffusing along the Σ3 (112)[1-10] symmetric tilt boundary of IrAl (CsCl type), in which the moving element changes", "Diffusion of S in place of Ir, with one Ir vacancy, along grain boundaries of IrAl (CsCl type), in which the boundary changes"], "method": "Plane-wave PAW r²SCAN, at a cutoff of 570 eV, with no spin–orbit coupling, zero-point energy, tunnelling or entropy. The periodic cell has 160 sites and one defect, 9.9 Å from its images. Its size is fixed, as are the atoms at its second boundary, 12.4 Å away. The perfect crystal's cell has 128 sites, and meshes that are about as dense. The perfect crystal's lowest form was also relaxed in r²SCAN in a cell of 432 sites. That changes its lowest energy by -0.46 eV in r²SCAN, and the segregation energies count from there. PBEsol and RPBE take r²SCAN's change. The perfect crystal's barriers are still the smaller cell's. A learned potential proposed the defect's forms and the hops between them, some of several atoms at once, within about 4.5 Å of the boundary. An optimiser of ours then relaxed on r²SCAN's forces the forms that might be lowest, and the forms and saddles of the lowest routes, aiming at 0.03 eV/Å, on 4 k-points and with a Gaussian smearing of 0.25 eV. Those runs had no spin. It passed by those of the host's hops that the potential, corrected by the case's DFT results, put about 0.3 eV or more under their route's top. For some lesser hop it found only a path that stays under the route's top, and no saddle. Hops in which atoms pass from site to site in a ring round the cell, or that take an antisite about half its width from the rest of the defect, were left out. Each relaxed hop was traced from end to end, in steps that move no atom by more than about 1 Å, so a short one may have no points but its ends and its top. No frequencies were calculated. Each energy is a single point on 27 k-points, with a search for lower electronic states, extrapolated from a smearing of 0.15 eV. There the program solves a few k-points and interpolates to the rest, and the search's trials take a coarser mesh. The other methods are such single points on r²SCAN's deciding structures, on 27 k-points, scaled to their own volume of IrAl: PBEsol (330 eV, lengths × 0.9984) and RPBE (330 eV, lengths × 1.0128). Lengths, charges and moments are r²SCAN's. A route is a chain of hops that carries S on without end, at least partly along the named direction, and its migration barrier is its highest point over that defect's lowest form. A guest and its vacancy or extra atom travel together, within about half the cell's width, so routes on which they part are left out. Of the host's atoms only Ir was sent from site to site, so forms and routes with antisites weren't sought, though any that turned up count. They could raise or lower the barrier. Each migration barrier counts from the lowest state in its own cell, so where the boundary binds the mover it can have a higher one than the crystal and still carry more.", "known_errors": "In random cases without a gap, a second search, twice as hard and on another potential, changed the easiest direction's value by 0.03 eV on average (2% of the mean value), and by over 0.1 eV in 4 of 32, and the other direction's by 0.02 eV on average (1% of the mean value), and by over 0.1 eV in 3 of 32. In tests, mostly of metals' grain boundaries, a new search in a cell of about twice the area changed the easiest direction's value by 0.15 eV on average (8% of the mean value), and by over 0.1 eV in 7 of 12, and the other direction's by 0.13 eV on average (6% of the mean value), and by over 0.1 eV in 3 of 11. One ordered boundary or interface at 0 K isn't a real one, which is more disordered and has many routes. Perfect IrAl is barely stable against vacancies, and in r²SCAN slightly unstable. ", "lab_check": "Too few measurements could be compared to pass or fail our migration barriers in conducting compounds. The mean error of r²SCAN was 1.56 eV for 3 loosely measured activation energies of guests in films of TiN (205% of their size, with all of ours too high). Such measurements disagree widely, and a film may have open gaps between its grains.", "clean_boundary": {"method": "r²SCAN", "crystal": "CsCl type", "sigma": 3, "disorientation_deg": 60.0, "energy_J_m2": 0.603, "excess_volume_A": 0.17, "work_of_separation_J_m2": 4.16, "roomiest_hole_radius_A": 1.9, "roomiest_hole_radius_in_the_bulk_A": 1.67, "repeat_in_coincidence_cells": 1, "found_by": "A search of 1,282 trials on interatomic potentials, ranked by the learned PET-MAD, varied the grains' slide, the boundary's number of atoms and its repeat, at the crystal's composition. r²SCAN relaxed the lowest candidates, and this is the lowest of those that ended soundly, or the simplest that ties with it."}, "doubts": ["At the boundary a lone Ir vacancy's lowest route passes through antisites in r²SCAN. Those weren't sought systematically beside the guest, so the guest's barrier may be too high, and its values don't compare with that vacancy's.", "Some of these results are doubtful; see the notes after them."], "in_the_perfect_crystal": [{"defect": "S in place of Ir, with one Ir vacancy", "searched": {"PET-MAD": {"starts": 22, "forms": 12, "paths": 216}, "r²SCAN": {"forms": 4, "paths": 3, "further_tops_looked_at": 9}}, "forms": [{"form": "A", "S": {"neighbours_A": {"Al": [2.28, 2.28, 2.29, 2.29]}, "next_atom_beyond_those_A": 2.95, "Voronoi_volume_A3": 14.2, "from_the_nearest_Ir_site_A": 0.73, "Bader_charge_e": -1.83}, "emptiest_Ir_site_before_it_was_emptied": {"neighbours_A": {"Al": [2.59, 2.59, 2.59, 2.59, 2.59, 2.59, 2.59, 2.59], "Ir": [2.99, 2.99, 2.99, 2.99, 2.99, 2.99]}, "next_atom_beyond_those_A": 4.23, "Voronoi_volume_A3": 13.4}, "nearest_atom_to_that_site_now_A": 2.27, "S_to_that_A": 2.27, "over_the_lowest_form_eV": {"r²SCAN": 0.0}}, {"form": "B", "S": {"neighbours_A": {"Al": [2.27, 2.49, 2.54, 2.54, 2.93, 2.93, 2.97], "Ir": [2.59, 2.59, 2.66]}, "next_atom_beyond_those_A": 3.34, "Voronoi_volume_A3": 13.9, "from_the_nearest_Ir_site_A": 0.89, "Bader_charge_e": -1.27}, "emptiest_Ir_site_before_it_was_emptied": {"neighbours_A": {"Al": [2.59, 2.59, 2.59, 2.59, 2.59, 2.59, 2.59, 2.59], "Ir": [2.99, 2.99, 2.99, 2.99, 2.99, 2.99]}, "next_atom_beyond_those_A": 4.23, "Voronoi_volume_A3": 13.4}, "nearest_atom_to_that_site_now_A": 2.03, "S_to_that_A": 4.3, "over_the_lowest_form_eV": {"r²SCAN": 0.32}}, {"form": "C", "S": {"neighbours_A": {"Al": [2.26, 2.3, 2.6, 2.65, 2.73, 2.76], "Ir": [2.49, 2.57]}, "next_atom_beyond_those_A": 3.06, "Voronoi_volume_A3": 13.5, "from_the_nearest_Ir_site_A": 0.72, "Bader_charge_e": -1.39}, "emptiest_Ir_site_before_it_was_emptied": {"neighbours_A": {"Al": [2.59, 2.59, 2.59, 2.59, 2.59, 2.59, 2.59, 2.59], "Ir": [2.99, 2.99, 2.99, 2.99, 2.99, 2.99]}, "next_atom_beyond_those_A": 4.23, "Voronoi_volume_A3": 13.4}, "nearest_atom_to_that_site_now_A": 2.19, "S_to_that_A": 3.93, "over_the_lowest_form_eV": {"r²SCAN": 0.61}}], "main_hops": [{"hop": 1, "between_forms": ["C", "B"], "atoms_that_move_A": [["Ir", 3.05], ["S", 1.17]], "S_at_the_top": {"neighbours_A": {"Al": [2.2, 2.21, 2.35, 2.71, 2.74], "Ir": [2.5, 2.51]}, "next_atom_beyond_those_A": 2.82, "Voronoi_volume_A3": 12.6, "Bader_charge_e": -1.56}, "top_over_its_two_ends_eV": {"r²SCAN": [4.05, 4.33]}, "top_over_the_lowest_form_eV": {"r²SCAN": 4.65}}], "lowest_route_in_any_direction": {"hops_in_a_repeat": 6, "repeat_A": 4.23, "highest_hop": 1, "migration_barrier_eV": {"r²SCAN": 4.65, "PBEsol": 4.36, "RPBE": 4.12}}}], "at_the_boundary": [{"defect": "S in place of Ir, with one Ir vacancy", "searched": {"PET-MAD": {"starts": 76, "forms": 72, "paths": 790}, "r²SCAN": {"forms": 23, "paths": 19, "further_tops_looked_at": 13}}, "forms": [{"form": "A", "S": {"height_A": 0.0, "neighbours_A": {"Al": [2.45, 2.46, 2.63, 2.64], "Ir": [2.63, 2.63]}, "next_atom_beyond_those_A": 3.24, "Voronoi_volume_A3": 17.2, "from_the_nearest_Ir_site_A": 1.46, "Bader_charge_e": -1.47}, "emptiest_Ir_site_before_it_was_emptied": {"height_A": 1.37, "neighbours_A": {"Al": [2.53, 2.55, 2.55, 2.58, 2.61, 2.67, 2.67], "Ir": [2.73, 2.96, 2.96, 2.98, 3.04, 3.04]}, "next_atom_beyond_those_A": 3.73, "Voronoi_volume_A3": 13.9}, "nearest_atom_to_that_site_now_A": 1.47, "S_to_that_A": 1.47, "over_the_lowest_form_eV": {"r²SCAN": 0.0}}, {"form": "B", "S": {"height_A": 0.17, "neighbours_A": {"Al": [2.25, 2.39, 2.41, 2.49, 2.82], "Ir": [2.33]}, "next_atom_beyond_those_A": 3.25, "Voronoi_volume_A3": 16.1, "from_the_nearest_Ir_site_A": 1.15, "Bader_charge_e": -1.63}, "emptiest_Ir_site_before_it_was_emptied": {"height_A": 1.37, "neighbours_A": {"Al": [2.53, 2.55, 2.55, 2.58, 2.61, 2.67, 2.67], "Ir": [2.73, 2.96, 2.96, 2.98, 3.04, 3.04]}, "next_atom_beyond_those_A": 3.73, "Voronoi_volume_A3": 13.9}, "nearest_atom_to_that_site_now_A": 2.02, "S_to_that_A": 2.02, "over_the_lowest_form_eV": {"r²SCAN": 1.02}}, {"form": "C", "S": {"height_A": 0.88, "neighbours_A": {"Ir": [2.32], "Al": [2.33, 2.4, 2.54]}, "next_atom_beyond_those_A": 2.85, "Voronoi_volume_A3": 14.4, "from_the_nearest_Ir_site_A": 0.64, "Bader_charge_e": -1.33}, "emptiest_Ir_site_before_it_was_emptied": {"height_A": 2.52, "neighbours_A": {"Al": [2.58, 2.58, 2.58, 2.59, 2.59, 2.59, 2.6, 2.66], "Ir": [2.96, 2.96, 3.0, 3.0, 3.01, 3.08]}, "next_atom_beyond_those_A": 4.22, "Voronoi_volume_A3": 13.5}, "nearest_atom_to_that_site_now_A": 2.42, "S_to_that_A": 4.66, "over_the_lowest_form_eV": {"r²SCAN": 1.04}}, {"form": "D", "S": {"height_A": 0.61, "neighbours_A": {"Al": [2.25, 2.31, 2.32, 2.4]}, "next_atom_beyond_those_A": 2.87, "Voronoi_volume_A3": 15.5, "from_the_nearest_Ir_site_A": 0.87, "Bader_charge_e": -1.88}, "emptiest_Ir_site_before_it_was_emptied": {"height_A": 2.52, "neighbours_A": {"Al": [2.58, 2.58, 2.58, 2.59, 2.59, 2.59, 2.6, 2.66], "Ir": [2.96, 2.96, 3.0, 3.0, 3.01, 3.08]}, "next_atom_beyond_those_A": 4.22, "Voronoi_volume_A3": 13.5}, "nearest_atom_to_that_site_now_A": 2.22, "S_to_that_A": 2.22, "over_the_lowest_form_eV": {"r²SCAN": 1.37}}, {"form": "E", "S": {"height_A": 0.61, "neighbours_A": {"Al": [2.37, 2.4, 2.45], "Ir": [2.37, 2.56]}, "next_atom_beyond_those_A": 2.83, "Voronoi_volume_A3": 15.3, "from_the_nearest_Ir_site_A": 1.11, "Bader_charge_e": -1.21}, "emptiest_Ir_site_before_it_was_emptied": {"height_A": 1.37, "neighbours_A": {"Al": [2.53, 2.55, 2.55, 2.58, 2.61, 2.67, 2.67], "Ir": [2.73, 2.96, 2.96, 2.98, 3.04, 3.04]}, "next_atom_beyond_those_A": 3.73, "Voronoi_volume_A3": 13.9}, "nearest_atom_to_that_site_now_A": 1.4, "S_to_that_A": 3.59, "host_atoms_well_off_their_sites": 1, "over_the_lowest_form_eV": {"r²SCAN": 1.68}}], "main_hops": [{"hop": 1, "between_forms": ["one that isn't listed", "one that isn't listed"], "atoms_that_move_A": [["S", 3.84], ["Al", 0.89]], "S_at_the_top": {"height_A": 1.05, "neighbours_A": {"Al": [2.08, 2.1], "Ir": [2.24, 2.29, 2.49]}, "next_atom_beyond_those_A": 3.21, "Voronoi_volume_A3": 14.0, "Bader_charge_e": -1.25}, "top_over_the_lowest_form_eV": {"r²SCAN": 3.92}}, {"hop": 2, "between_forms": ["A", "B"], "atoms_that_move_A": [["Ir", 3.36], ["S", 1.31]], "S_at_the_top": {"height_A": 0.55, "neighbours_A": {"Ir": [2.2], "Al": [2.22, 2.4]}, "next_atom_beyond_those_A": 2.74, "Voronoi_volume_A3": 14.6, "Bader_charge_e": -1.35}, "top_over_its_two_ends_eV": {"r²SCAN": [4.05, 3.03]}, "top_over_the_lowest_form_eV": {"r²SCAN": 4.05}}, {"hop": 3, "between_forms": ["B", "C"], "atoms_that_move_A": [["Ir", 3.09], ["S", 2.01]], "S_at_the_top": {"height_A": 0.42, "neighbours_A": {"Al": [2.29, 2.32, 2.5, 2.74], "Ir": [2.31, 2.36]}, "next_atom_beyond_those_A": 3.1, "Voronoi_volume_A3": 15.3, "Bader_charge_e": -1.31}, "top_over_its_two_ends_eV": {"r²SCAN": [3.4, 3.38]}, "top_over_the_lowest_form_eV": {"r²SCAN": 4.42}}, {"hop": 4, "between_forms": ["E", "D"], "atoms_that_move_A": [["Ir", 2.98], ["Al", 1.22], ["S", 1.0]], "S_at_the_top": {"height_A": 0.79, "neighbours_A": {"Ir": [2.31], "Al": [2.32, 2.32, 2.35, 2.39]}, "next_atom_beyond_those_A": 2.94, "Voronoi_volume_A3": 14.9, "Bader_charge_e": -1.58}, "top_over_its_two_ends_eV": {"r²SCAN": [3.39, 3.71]}, "top_over_the_lowest_form_eV": {"r²SCAN": 5.08}}], "lowest_route_along_[1-10]": {"hops_in_a_repeat": 5, "repeat_A": {"[1-10]": 4.24, "[11-1]": 0.0}, "highest_hop": 2, "migration_barrier_eV": {"r²SCAN": 4.05, "PBEsol": 3.86, "RPBE": 3.5}}, "lowest_route_along_[11-1]": {"hops_in_a_repeat": 12, "repeat_A": {"[1-10]": 0.0, "[11-1]": 5.18}, "highest_hop": 4, "migration_barrier_eV": {"r²SCAN": 5.08, "PBEsol": 4.96, "RPBE": 4.45}}}], "result": {"in the perfect crystal": {"migration_barrier_eV": {"r²SCAN": 4.65, "PBEsol": 4.36, "RPBE": 4.12}}, "along [1-10]": {"migration_barrier_eV": {"r²SCAN": 4.05, "PBEsol": 3.86, "RPBE": 3.5}}, "along [11-1]": {"migration_barrier_eV": {"r²SCAN": 5.08, "PBEsol": 4.96, "RPBE": 4.45}}, "segregation_energy_eV_negative_if_bound": {"r²SCAN": -1.17, "PBEsol": -1.02, "RPBE": -0.87}, "easiest_top_over_the_lowest_state_in_the_perfect_crystal_eV": {"r²SCAN": 2.88, "PBEsol": 2.84, "RPBE": 2.64}, "easiest_direction_less_the_perfect_crystal_eV": {"r²SCAN": -0.6, "PBEsol": -0.5, "RPBE": -0.62}, "agreement": "The methods agree on the sign. In r²SCAN, PBEsol and RPBE the migration barrier is lower along the boundary. They span 0.12 eV, or 19% of the largest.", "with_the_segregation_energy_counted": {"about": "That difference plus the segregation energy is the change in the activation energy of the flux that this defect carries, while it's dilute and in equilibrium with the perfect crystal. A strongly bound one soon fills its sites, and then gains less. Another defect may carry more.", "easiest_direction_less_the_perfect_crystal_eV": {"r²SCAN": -1.77, "PBEsol": -1.52, "RPBE": -1.48}, "agreement": "The methods agree on the sign. In r²SCAN, PBEsol and RPBE that flux has a lower activation energy along the boundary. They span 0.29 eV, or 16% of the largest."}, "log10_rates": {"about": "The common logarithm of (kT/h) exp(−E/kT), per second, with that migration barrier as E. The prefactor is assumed, and entropies and correlation are left out, so it may be off by a few powers of ten. It's for a defect that is already there.", "at_100_C": {"easiest direction": {"r²SCAN": -41.8, "PBEsol": -39.2, "RPBE": -34.4, "spread": 7.4}, "perfect crystal": {"r²SCAN": -49.9, "PBEsol": -46.0, "RPBE": -42.8, "spread": 7.1}}, "at_400_C": {"easiest direction": {"r²SCAN": -17.2, "PBEsol": -15.8, "RPBE": -13.1, "spread": 4.1}, "perfect crystal": {"r²SCAN": -21.7, "PBEsol": -19.5, "RPBE": -17.7, "spread": 4.0}}}}, "structures": {"of": "S in place of Ir, with one Ir vacancy, at the boundary, relaxed in r²SCAN", "cell_A": [[8.4672, 5.1851, 0.0], [-8.4672, 5.1851, 0.0], [0.0, 0.0, 24.7844]], "boundary_at_z_A": 12.39, "symbols": "Al Al Al Al Al Al Al Al Al Al Al Al Ir Ir Ir Ir Ir Ir Ir Ir Ir Ir Ir Ir Al Al Al Al Al Al Al Al Al Al Al Al Al Al Al Al Al Al Al Al Al Al Al Al Al Al Al Al Al Al Al Al Al Al Al Al Al Al Al Al Al Al Al Al Al Al Al Al Al Al Al Al Al Al Al Al Al Al Al Al Al Al Al Al Al Al Al Al Ir Ir Ir Ir Ir Ir Ir Ir Ir Ir Ir Ir Ir Ir Ir Ir Ir Ir Ir Ir Ir Ir Ir Ir Ir Ir Ir Ir Ir Ir Ir Ir Ir Ir Ir Ir Ir Ir Ir Ir Ir Ir Ir Ir Ir Ir Ir Ir Ir Ir Ir Ir Ir Ir Ir Ir Ir Ir Ir Ir Ir Ir Ir Ir Ir Ir S", "lowest_form_A": [[-2.12, 9.56, 0.0], [-4.23, 6.09, 1.33], [-4.23, 6.09, 23.45], [2.12, 4.37, 0.0], [0.0, 0.9, 1.33], [0.0, 0.9, 23.45], [2.12, 9.56, 0.0], [0.0, 6.09, 1.33], [0.0, 6.09, 23.45], [6.35, 9.56, 0.0], [4.23, 6.09, 1.33], [4.23, 6.09, 23.45], [-2.12, 6.96, 0.0], [-4.23, 8.66, 1.37], [-4.23, 8.66, 23.42], [2.12, 1.78, 0.0], [0.0, 3.48, 1.37], [0.0, 3.48, 23.42], [2.12, 6.96, 0.0], [0.0, 8.66, 1.37], [0.0, 8.66, 23.42], [6.35, 6.96, 0.0], [4.23, 8.66, 1.37], [4.23, 8.66, 23.42], [-2.12, 7.78, 2.5], [-4.23, 9.52, 3.74], [-2.12, 6.04, 4.98], [-4.23, 7.77, 6.2], [-2.12, 9.5, 7.43], [-4.23, 6.1, 8.8], [-2.17, 7.74, 9.91], [-4.23, 9.44, 11.0], [-2.01, 6.0, 12.39], [-4.23, 9.44, 13.78], [-2.16, 7.74, 14.88], [-4.23, 6.1, 15.98], [-2.12, 9.5, 17.36], [-4.23, 7.77, 18.58], [-2.12, 6.04, 19.81], [-4.23, 9.52, 21.04], [-2.12, 7.78, 22.29], [2.12, 2.6, 2.5], [-0.0, 4.33, 3.75], [2.12, 0.86, 4.98], [0.01, 2.58, 6.2], [2.12, 4.32, 7.43], [-0.0, 0.84, 8.64], [2.17, 2.55, 9.91], [-0.04, 4.3, 11.04], [2.02, 0.81, 12.39], [-0.04, 4.3, 13.74], [2.17, 2.55, 14.88], [0.0, 0.84, 16.14], [2.12, 4.32, 17.36], [0.01, 2.58, 18.58], [2.12, 0.86, 19.81], [-0.0, 4.33, 21.04], [2.12, 2.6, 22.29], [2.12, 7.79, 2.5], [-0.0, 9.51, 3.75], [2.12, 6.05, 4.97], [-0.01, 7.77, 6.2], [2.11, 9.5, 7.43], [0.0, 6.03, 8.64], [2.12, 7.77, 9.89], [0.04, 9.49, 11.04], [2.1, 6.03, 12.39], [0.04, 9.49, 13.74], [2.12, 7.77, 14.89], [0.0, 6.03, 16.14], [2.11, 9.5, 17.35], [-0.01, 7.77, 18.58], [2.12, 6.05, 19.82], [0.0, 9.51, 21.04], [2.12, 7.79, 22.29], [6.35, 7.79, 2.5], [4.23, 9.52, 3.76], [6.35, 6.05, 4.97], [4.23, 7.78, 6.2], [6.36, 9.5, 7.43], [4.23, 6.04, 8.64], [6.35, 7.77, 9.89], [4.23, 9.5, 11.02], [6.36, 6.03, 12.39], [4.23, 9.5, 13.77], [6.35, 7.77, 14.89], [4.24, 6.05, 16.15], [6.36, 9.5, 17.35], [4.23, 7.78, 18.59], [6.35, 6.05, 19.82], [4.23, 9.52, 21.02], [6.35, 7.79, 22.29], [-2.12, 5.2, 2.53], [-4.24, 6.92, 3.78], [-2.12, 8.64, 4.98], [-4.23, 5.18, 6.21], [-2.13, 6.9, 7.42], [-4.23, 8.64, 8.62], [-2.12, 10.35, 9.88], [-1.91, 8.64, 12.39], [-2.12, 10.35, 14.91], [-4.23, 8.64, 16.17], [-2.13, 6.9, 17.37], [-4.23, 5.18, 18.57], [-2.12, 8.64, 19.81], [-4.23, 6.92, 21.01], [-2.12, 5.2, 22.26], [2.12, 0.01, 2.53], [0.0, 1.73, 3.78], [2.12, 3.46, 4.98], [-0.0, -0.0, 6.2], [2.13, 1.71, 7.42], [0.02, 3.43, 8.61], [2.12, 5.16, 9.88], [-0.01, 1.73, 11.01], [1.91, 3.46, 12.39], [-0.0, 1.73, 13.77], [2.12, 5.16, 14.9], [0.02, 3.43, 16.18], [2.13, 1.71, 17.37], [-0.0, -0.0, 18.59], [2.12, 3.46, 19.81], [0.0, 1.73, 21.01], [2.12, 0.01, 22.26], [2.12, 5.2, 2.52], [-0.0, 6.92, 3.78], [2.11, 8.64, 4.98], [0.0, 5.18, 6.2], [2.12, 6.9, 7.42], [-0.02, 8.62, 8.61], [2.12, 10.36, 9.86], [0.01, 6.91, 11.01], [2.19, 8.63, 12.39], [0.01, 6.91, 13.77], [2.12, 10.36, 14.92], [-0.02, 8.62, 16.18], [2.12, 6.9, 17.37], [0.0, 5.18, 18.59], [2.11, 8.64, 19.8], [-0.0, 6.92, 21.01], [2.12, 5.2, 22.26], [6.35, 5.2, 2.52], [4.23, 6.93, 3.77], [6.35, 8.64, 4.98], [4.23, 5.19, 6.18], [6.35, 6.91, 7.41], [4.23, 8.64, 8.61], [6.34, 10.36, 9.86], [4.23, 6.88, 11.03], [6.26, 8.64, 12.39], [4.24, 6.88, 13.76], [6.34, 10.36, 14.92], [4.23, 8.64, 16.18], [6.35, 6.91, 17.37], [4.23, 5.19, 18.6], [6.36, 8.64, 19.8], [4.23, 6.93, 21.01], [6.35, 5.2, 22.26], [-4.24, 7.42, 12.4]], "top_of_the_easiest_route_A": [[-2.12, 9.56, 0.0], [-4.23, 6.09, 1.33], [-4.23, 6.09, 23.45], [2.12, 4.37, 0.0], [0.0, 0.9, 1.33], [0.0, 0.9, 23.45], [2.12, 9.56, 0.0], [0.0, 6.09, 1.33], [0.0, 6.09, 23.45], [6.35, 9.56, 0.0], [4.23, 6.09, 1.33], [4.23, 6.09, 23.45], [-2.12, 6.96, 0.0], [-4.23, 8.66, 1.37], [-4.23, 8.66, 23.42], [2.12, 1.78, 0.0], [0.0, 3.48, 1.37], [0.0, 3.48, 23.42], [2.12, 6.96, 0.0], [0.0, 8.66, 1.37], [0.0, 8.66, 23.42], [6.35, 6.96, 0.0], [4.23, 8.66, 1.37], [4.23, 8.66, 23.42], [-2.12, 7.77, 2.5], [-4.23, 9.5, 3.75], [-2.11, 6.02, 4.98], [-4.22, 7.74, 6.21], [-2.11, 9.46, 7.43], [-4.21, 6.03, 8.76], [-2.15, 7.72, 9.98], [-4.15, 9.35, 11.1], [-1.91, 6.03, 12.33], [-4.44, 9.86, 13.75], [-2.03, 7.78, 15.02], [-4.26, 6.13, 16.0], [-2.15, 9.54, 17.36], [-4.26, 7.81, 18.57], [-2.13, 6.06, 19.83], [-4.24, 9.53, 21.04], [-2.12, 7.8, 22.29], [2.12, 2.59, 2.5], [0.01, 4.31, 3.75], [2.13, 0.84, 4.97], [0.03, 2.55, 6.19], [2.16, 4.26, 7.44], [-0.0, 0.8, 8.63], [2.2, 2.48, 9.94], [-0.02, 4.26, 11.02], [1.81, 0.71, 12.47], [-0.07, 4.32, 13.74], [2.21, 2.57, 14.82], [-0.05, 0.88, 16.15], [2.11, 4.33, 17.37], [-0.01, 2.61, 18.59], [2.11, 0.89, 19.81], [-0.01, 4.34, 21.04], [2.11, 2.61, 22.29], [2.12, 7.78, 2.49], [0.01, 9.5, 3.74], [2.13, 6.02, 4.96], [0.0, 7.73, 6.19], [2.11, 9.45, 7.41], [0.04, 5.96, 8.63], [2.15, 7.7, 9.88], [-0.03, 9.4, 10.98], [2.03, 6.02, 12.36], [-0.05, 9.46, 13.79], [2.09, 7.81, 14.92], [-0.04, 6.06, 16.17], [2.11, 9.54, 17.39], [-0.02, 7.79, 18.61], [2.11, 6.07, 19.83], [-0.01, 9.53, 21.04], [2.11, 7.79, 22.3], [6.36, 7.78, 2.49], [4.24, 9.5, 3.76], [6.36, 6.03, 4.96], [4.25, 7.75, 6.19], [6.38, 9.46, 7.42], [4.26, 5.99, 8.65], [6.35, 7.74, 9.88], [4.22, 9.41, 11.02], [6.36, 6.02, 12.38], [4.15, 9.66, 13.7], [6.32, 7.82, 14.9], [4.21, 6.11, 16.15], [6.34, 9.53, 17.35], [4.22, 7.82, 18.59], [6.34, 6.07, 19.82], [4.23, 9.54, 21.03], [6.35, 7.8, 22.29], [-2.11, 5.19, 2.52], [-4.23, 6.9, 3.78], [-2.11, 8.62, 4.97], [-4.22, 5.14, 6.2], [-2.12, 6.85, 7.4], [-4.19, 8.58, 8.64], [-2.09, 10.3, 9.88], [-3.49, 7.86, 13.12], [-2.16, 10.37, 14.86], [-4.25, 8.68, 16.13], [-2.15, 6.92, 17.4], [-4.25, 5.22, 18.59], [-2.13, 8.67, 19.81], [-4.24, 6.94, 21.01], [-2.12, 5.21, 22.27], [2.12, 0.0, 2.52], [0.01, 1.72, 3.77], [2.13, 3.43, 4.98], [0.01, -0.04, 6.18], [2.15, 1.67, 7.41], [0.05, 3.37, 8.6], [2.19, 5.07, 9.89], [0.0, 1.69, 11.01], [1.89, 3.48, 12.42], [-0.04, 1.75, 13.79], [2.05, 5.21, 14.98], [-0.01, 3.46, 16.18], [2.11, 1.75, 17.36], [-0.02, 0.03, 18.6], [2.11, 3.48, 19.81], [-0.0, 1.75, 21.01], [2.11, 0.02, 22.26], [2.12, 5.19, 2.52], [0.0, 6.9, 3.77], [2.12, 8.61, 4.97], [0.02, 5.14, 6.19], [2.14, 6.86, 7.41], [-0.03, 8.55, 8.57], [2.08, 10.26, 9.78], [0.03, 6.87, 10.95], [1.97, 8.59, 12.39], [0.01, 6.93, 13.8], [2.07, 10.37, 14.97], [-0.02, 8.66, 16.23], [2.1, 6.94, 17.39], [-0.01, 5.2, 18.6], [2.1, 8.67, 19.82], [-0.01, 6.93, 21.02], [2.11, 5.21, 22.26], [6.35, 5.19, 2.52], [4.24, 6.91, 3.77], [6.37, 8.62, 4.96], [4.25, 5.16, 6.18], [6.36, 6.88, 7.39], [4.25, 8.59, 8.61], [6.4, 10.33, 9.82], [4.26, 6.81, 11.06], [6.25, 8.65, 12.4], [4.18, 7.06, 13.78], [6.3, 10.41, 14.89], [4.21, 8.7, 16.18], [6.33, 6.94, 17.38], [4.22, 5.22, 18.6], [6.34, 8.67, 19.82], [4.23, 6.94, 21.02], [6.35, 5.21, 22.26], [-4.6, 6.46, 11.84]]}, "notes_on_the_results": {"doubts": ["For S in place of Ir, with one Ir vacancy, at the boundary: in this narrow cell it can travel through its periodic image, by a closed row of displaced atoms or by leaving a part of itself behind, which is no lone defect's route. Such forms, and the hops whose proposed paths do so, were set aside. ", "In the perfect crystal a lone Ir vacancy's lowest route passes through antisites in r²SCAN. Those weren't sought systematically beside the guest, so the guest's barrier may be too high, and its values don't compare with that vacancy's."]}, "run_times": ["search for forms and paths on the learned potential PET-MAD, 2 runs (159 atoms): 1,975 to 4,112 s each on 16 vCPUs (AMD EPYC, Intel Xeon).", "r²SCAN relaxations of forms, paths and saddles in the DFT code, 16 runs (159 atoms): 10 to 204 s each on one H100.", "force constants on the learned potential PET-MAD, from which DFT's optimiser starts, 10 runs (159 atoms): 39 to 270 s each on 8 vCPUs (AMD EPYC, Intel Xeon).", "search for forms and paths on the learned potential PET-MAD, 19 runs (127 to 159 atoms): 3 to 3,180 s each on 8 vCPUs (AMD EPYC, Intel Xeon).", "r²SCAN single point, with a search for lower electronic states, in the DFT code, 16 runs (127 to 432 atoms): 35 to 97 s each on one H100.", "PBEsol stresses of the perfect crystal, for its lattice, in the DFT code (2 atoms): 8 s on 16 vCPUs (AMD EPYC).", "PBEsol single point, with a search for lower electronic states, in the DFT code, 5 runs (127 to 159 atoms): 17 to 20 s each on one H100.", "RPBE stresses of the perfect crystal, for its lattice, in the DFT code (2 atoms): 8 s on 16 vCPUs (AMD EPYC).", "RPBE single point, with a search for lower electronic states, in the DFT code, 5 runs (127 to 159 atoms): 18 to 25 s each on one H100.", "r²SCAN single point, with a search for lower electronic states, in the DFT code, 2 runs (128 to 160 atoms): 322 to 694 s each on 16 vCPUs (AMD EPYC).", "PBEsol single point, with a search for lower electronic states, in the DFT code, 2 runs (128 to 160 atoms): 93 to 241 s each on 16 vCPUs (AMD EPYC).", "RPBE single point, with a search for lower electronic states, in the DFT code, 2 runs (128 to 160 atoms): 83 to 266 s each on 16 vCPUs (AMD EPYC).", "r²SCAN relaxations of forms, paths and saddles in the DFT code, 10 runs (127 atoms): 147 to 1,429 s each on 8 vCPUs (AMD EPYC 9755).", "r²SCAN relaxation (127 atoms): 166 s on 8 vCPUs (AMD EPYC 9755).", "r²SCAN relaxation (431 atoms): 25 s on one H100."]}